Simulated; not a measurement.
{"formula": "RbCdNpTe3", "space_group": "P2_1/m", "property": "relaxed structure and formation energy", "method": {"name": "r²SCAN+rVV10", "program": "dft", "known_error": "On compounds of Pa to Cm in our tests, with or without rVV10, it missed over 50 measured formation enthalpies by 0.07 to 0.08 eV per atom and 147 volumes by 2.2% on average."}, "notes": ["A learned potential took the relaxation's first steps, and DFT finished it. No distortion of lower symmetry was looked for, except any that an order of spins or orbitals brings, so the crystal may be unstable against one.", "The values with spin–orbit coupling rest on a further run, with no atom moved and the spins started along c. All the others leave it out. With Pa to Cm we haven't tested the coupling's effect on the formation energy against measurement, and it can differ much between functionals and between programs.", "The hull is built from a list of measured and predicted phases of these elements, in the same method. Most of those were relaxed by a learned potential and then loosely by DFT, which in a few left the potential's cell as it was.", "In our tests the cohesive energies of Th to Cm missed by up to 1 eV per atom.", "A label such as Te1 counts that element's sites, in the structure's order.", "The formation energy is relative to bcc Rb, hcp Cd, α-Np and trigonal Te.", "Our list of phases has no other structure of this formula, so none was compared.", "A partly filled 5f shell has several states in r²SCAN, and a calculation can end in one that is up to 0.1 eV per atom above the lowest, with another gap and another ranking of the magnetic orders.", "The moments on neptunium are the spins alone, without the orbital moment, which opposes the spin and is usually as large or larger. The real moments on neptunium, and their order, may be quite different, or they may vanish.", "Neptunium has no stable isotope, so this crystal is radioactive.", "With moments on an open 5f shell, the gap in r²SCAN+rVV10 was typically one to two thirds of HSE06's in our tests, both without spin–orbit coupling, which may narrow them.", "With spin–orbit coupling a gap in r²SCAN+rVV10 is usually too narrow, so it needn't be nearer the real one than the gap without.", "r²SCAN+rVV10 can choose the wrong magnetic order, or give one to a crystal that really has none."], "caution": "Some of these results are doubtful; see the notes after them.", "values": {"formation_energy_eV_per_atom": -1.105, "energy_above_hull_meV_per_atom": 22, "cohesive_energy_eV_per_atom": 3.54, "band_gap_eV": 0.99, "gap_is_direct": true, "least_direct_gap_eV": 0.99, "density_g_per_cm3": 5.98, "volume_Å3_per_atom": 37.83, "magnetic_order": "ferromagnetic", "kind_of_order_is_decided_in_this_method": false, "net_moment_μB_per_formula_unit": 4.0, "formation_energy_with_spin_orbit_eV_per_atom": -1.064, "band_gap_with_spin_orbit_eV": 0.71, "dimensions_of_bonding": 3, "is_polar": false, "nearest_neighbours_Å": {"Cd–Te": 2.78, "Np–Te": 3.12, "Rb–Te": 3.62}, "neighbours": {"Rb": "7 Te at 3.62 to 3.85 Å", "Cd": "4 Te (1 at 2.78, 2 at 2.88 and 1 at 2.94 Å) and 2 Cd at 3.36 Å [CdTe₄ tetrahedron, angles 106 to 112°]", "Np": "6 Te at 3.12 to 3.32 Å [NpTe₆ octahedron, angles 84 to 94°]", "Te1": "1 Cd at 2.78 Å, 2 Np at 3.18 Å and 3 Rb (2 at 3.72 and 1 at 3.82 Å)", "Te2": "3 Np (1 at 3.12 and 2 at 3.15 Å) and 2 Rb at 3.62 Å", "Te3": "3 Cd (2 at 2.88 and 1 at 2.94 Å), 1 Np at 3.32 Å and 2 Rb at 3.85 Å"}, "shortest_distances_of_other_pairs_Å": {"Cd–Np": 3.77}, "lowest_mixture_of_other_formulas": [{"formula": "RbNpTe2", "space_group": "R-3m", "share_of_atoms": 0.667, "formation_energy_eV_per_atom": -1.432, "structure_is_from": "Alexandria"}, {"formula": "CdTe", "space_group": "F-43m", "share_of_atoms": 0.333, "formation_energy_eV_per_atom": -0.517, "structure_is_from": "the Materials Project"}], "energy_above_that_mixture_meV_per_atom": 22}, "structure": {"cell": {"a": 9.668, "b": 4.588, "c": 10.7, "beta": 106.95}, "sites": [["Rb", "2e", 0.2142, 0.25, 0.2476], ["Cd", "2e", 0.0843, 0.25, 0.6109], ["Np", "2e", 0.6763, 0.25, 0.1375], ["Te", "2e", 0.0996, 0.25, 0.8744], ["Te", "2e", 0.5363, 0.25, 0.8356], ["Te", "2e", 0.7763, 0.25, 0.4616]], "relaxed_in": "r²SCAN+rVV10", "before_relaxation": {"source": "a calculated one from the Alexandria database", "space_group": "P2_1/m", "cell": {"a": 9.807, "b": 4.598, "c": 11.007, "beta": 108.72}, "sites": [["Rb", "2e", 0.2177, 0.25, 0.2438], ["Cd", "2e", 0.0855, 0.25, 0.6105], ["Np", "2e", 0.6755, 0.25, 0.1403], ["Te", "2e", 0.1063, 0.25, 0.8715], ["Te", "2e", 0.5337, 0.25, 0.844], ["Te", "2e", 0.7738, 0.25, 0.4572]]}}, "notes_on_the_results": {"notes": ["Through its 4 Te, Cd shares edges with 2 Cd and 2 Np, and corners with 2 Cd (Cd–Te–Cd 106°) and 1 Np. Through its 6 Te, Np shares edges with 2 Cd and 4 Np, and a corner with 1 Cd. That count leaves out Rb.", "The magnetic order is undecided, since the lowest states are too close to rank with confidence.", "The gap depends on the order: in r²SCAN+rVV10 and on the same k-points, another state, with opposed spins and no net moment, has a gap that is 0.11 eV wider.", "The band gap is direct, at Γ. Both edges of the gap belong to the majority spin. The valence bands are as high at the zone-boundary point k = (0, 0, 0.5), to within 0.01 eV. Here k is in the reciprocal axes of the conventional cell.", "A run with spin–orbit coupling can settle in several states, so it was started both afresh and from the saved density of a run without the coupling. The start from the density gives the values with the coupling, since it ended 181 meV per Np atom below the fresh start, which had a gap of 0.29 eV. These starts can't rule out a still lower state. Each run that read the density was on the DFT code, and its time includes a repeat of the run that saved it."]}, "run_times": {"relaxation_and_ground_state": ["The learned potential PET-OMat, first guess at the structure, which DFT may not use (12 atoms): 8 s on 4 vCPUs (Intel Xeon).", "r²SCAN+rVV10 single point, 3 runs (12 atoms, 30 k-points, spin-polarised): from 1.9 min (light settings) to 5.3 min on 4 vCPUs (Intel Xeon), summing to 9.5 min.", "r²SCAN+rVV10 single point, 12 runs (spin-polarised): from 21 s (12 atoms, 36 k-points, light settings) to 1.9 min (24 atoms, 18 k-points, light settings) on 16 vCPUs (Intel Xeon), summing to 12 min.", "r²SCAN+rVV10 single point (48 atoms, 18 k-points, spin-polarised, light settings): 81 min on 32 vCPUs (Intel Xeon).", "r²SCAN+rVV10 relaxation, 4 runs (spin-polarised): from 2.3 min (12 atoms, 80 k-points, 2 steps) to 7.7 min (24 atoms, 42 k-points, 2 steps) on 16 vCPUs (Intel Xeon), summing to 21 min.", "r²SCAN+rVV10 single point, with its SCF unconverged (48 atoms, 18 k-points, spin-polarised, light settings): 26 min on 16 vCPUs (Intel Xeon).", "r²SCAN+rVV10 single point with band energies, 3 runs (12 atoms, spin-polarised): from 62 s (30 k-points, bands at 18 k-points) to 2.8 min (84 k-points, bands at 114 k-points) on 16 vCPUs, summing to 6.4 min.", "r²SCAN+rVV10+SOC single point with band energies, 2 runs (12 atoms, 30 k-points): 13 min (bands at 18 k-points) and 44 min (with a search for the band edges over many further k-points) on 16 vCPUs (Intel Xeon).", "r²SCAN+rVV10+SOC single point with band energies, 2 runs (12 atoms, 30 k-points): 24 min (bands at 18 k-points) and 1.9 h (with a search for the band edges over many further k-points) on 4 vCPUs (Intel Xeon).", "Together these used 86 vCPU-hours."]}}